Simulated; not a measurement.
{"formula": "CaMn2P2", "space_group": "P-3m1", "property": "lattice thermal conductivity", "of": {"temperature_K": 600}, "method": {"name": "the phonons' Boltzmann equation with three-phonon, four-phonon and isotope scattering but none by spins, and wave-like tunnelling between branches, on forces from r²SCAN", "program": "The DFT code, phono3py 4.13 and FourPhonon 1.3, with our own scripts for the force constants", "known_error": "In our test of r²SCAN near 300 K on 44 crystals that are bonded in three dimensions, it lay typically 13% above single crystals' measured values and 50% above polycrystals', and one in ten was off by a factor of 2. None of those was a metal or a magnet, or held hydrogen."}, "notes": ["The crystal is taken as perfectly ordered, and any mixing of its elements on one kind of site, as in a solid solution, would usually lower the conductivity, and greatly if their masses differ widely.", "The conductivity is a mean over directions, for the perfect lattice as it is at 0 K, whether or not that survives to this temperature.", "The force constants were fitted to the forces in 34 randomly displaced supercells, with Born charges found by perturbation theory with PBEsol+U, on the crystal as relaxed in that, with a U of 3.9 eV on Mn.", "The strongest bonds set the cubic forces' share, which says little of a loosely held atom.", "The carriers' medians are weighted by the heat that each mode carries, and that of the free path needn't be the product of the other two. These medians follow whichever modes still carry the heat, so more scattering can raise them.", "Branches are counted from the lowest at each wavevector.", "The phonons' mesh has 2,601 wavevectors, and a listed mode's share of the heat is that of all its equivalent wavevectors together. The modes nearest Γ also stand for the longer waves that the mesh misses, so their shares, and those of the lowest frequencies, depend on the mesh.", "Tunnelling between branches is in the conductivity, and is left out of the shares of the heat and of the medians.", "The grains' walls are taken to scatter every phonon. The values by axis within one grain have the bulk crystal's tunnelling.", "The heat capacity and the diffusivity too are the vibrations' alone.", "Wavevectors q are in the reciprocal axes of the conventional cell.", "The remaining notes are on the crystal's structure and ground state.", "r²SCAN can choose the wrong magnetic order, or give one to a crystal that really has none."], "caution": "The crystal's structure or ground state is in some doubt; see the notes after the results.", "values": {"conductivity_W_per_m_K": 4.8, "conductivity_by_axis_W_per_m_K": {"a": 5.1, "b": 5.1, "c": 4.4}, "isotopically_pure_conductivity_W_per_m_K": 4.9, "conductivity_in_100_nm_grains_W_per_m_K": 3.5, "conductivity_by_axis_within_one_100_nm_grain_W_per_m_K": {"a": 3.7, "b": 3.7, "c": 3.0}, "frequency_below_which_heat_is_carried_in_100_nm_grains_cm-1": {"50%": 82, "90%": 153}, "percent_of_heat_by_the_lowest_three_branches_in_100_nm_grains": 84, "lattice_thermal_diffusivity_mm2_per_s": 2.3, "isochoric_heat_capacity_MJ_per_m3_K": 2.08, "heat_carriers": {"median_free_path_nm": 31, "median_speed_km_per_s": 3.2, "median_lifetime_ps": 8.9, "percent_of_heat_capacity_that_carries_half_the_heat": 1.4}, "frequency_below_which_heat_is_carried_cm-1": {"50%": 72, "90%": 141}, "percent_of_heat_by_frequency_cm-1": {"0 to 20": 2, "20 to 40": 19, "40 to 60": 13, "60 to 80": 25, "80 to 100": 19, "100 to 120": 8, "120 to 140": 4, "140 to 160": 4, "160 to 180": 1, "over 180": 5}, "percent_of_heat_by_branch": {"1": 32, "2": 29, "3": 27, "4": 3, "5": 3, "6": 0, "7 to 15": 5}, "modes_that_carry_the_most_heat": [{"branch": 3, "at": "q = (1/17, 0, 0)", "equivalent_wavevectors": 6, "frequency_cm-1": 32, "speed_km_per_s": 5.7, "lifetime_ps": 37, "percent_of_heat": 4.4}, {"branch": 1, "at": "q = (0, 1/17, 1/9)", "equivalent_wavevectors": 6, "frequency_cm-1": 29, "speed_km_per_s": 3.6, "lifetime_ps": 58, "percent_of_heat": 2.5}, {"branch": 2, "at": "q = (1/17, 0, 1/9)", "equivalent_wavevectors": 6, "frequency_cm-1": 28, "speed_km_per_s": 3.5, "lifetime_ps": 56, "percent_of_heat": 2.3}, {"branch": 3, "at": "q = (0, 0, 1/9)", "equivalent_wavevectors": 2, "frequency_cm-1": 32, "speed_km_per_s": 5.8, "lifetime_ps": 48, "percent_of_heat": 2.2}, {"branch": 1, "at": "q = (1/17, 0, 0)", "equivalent_wavevectors": 6, "frequency_cm-1": 18, "speed_km_per_s": 3.2, "lifetime_ps": 44, "percent_of_heat": 1.7}, {"branch": 3, "at": "q = (1/17, 1/17, 1/9)", "equivalent_wavevectors": 12, "frequency_cm-1": 63, "speed_km_per_s": 5.5, "lifetime_ps": 9.6, "percent_of_heat": 1.6}, {"branch": 3, "at": "q = (0, 1/17, 1/9)", "equivalent_wavevectors": 6, "frequency_cm-1": 45, "speed_km_per_s": 5.6, "lifetime_ps": 13, "percent_of_heat": 1.3}, {"branch": 3, "at": "q = (2/17, 1/17, 0)", "equivalent_wavevectors": 12, "frequency_cm-1": 82, "speed_km_per_s": 5.2, "lifetime_ps": 10.0, "percent_of_heat": 1.3}], "heat_capacity_weighted_anharmonic_linewidth_percent_of_frequency": 2.9, "cubic_forces_at_classical_thermal_displacements_percent_of_harmonic": 26, "four_phonon_percent_of_heat_carrying_phonons_scattering": 8, "tunnelling_percent_of_conductivity": 3}, "structure": {"cell": {"a": 4.05, "c": 6.836}, "sites": [["Ca", "1a", 0, 0, 0], ["Mn", "2d", "1/3", "2/3", 0.3737], ["P", "2d", "1/3", "2/3", 0.734]], "relaxed_in": "r²SCAN", "starting_structure": "a calculated one from the Materials Project"}, "ground_state": {"method": "r²SCAN", "program": "dft", "energy_above_hull_meV_per_atom": 0, "magnetic_order": "antiferromagnetic"}, "notes_on_the_results": {"notes": ["The forces are those of the antiferromagnetic state that was calculated, at 0 K. Its spins then have less symmetry than the crystal, so the fit averages the force constants over their domains, and misses the harmonic forces by 6.0%. Heat that the spins carry is left out, and so is their scattering of phonons. That scattering would lower the lattice's part, above all where the spins are disordered. In our test at 300 K, MnF₂, MnO and MnTe, and NiO and Fe₂O₃ with a U, came out at 0.7 to 1.4 times their measured conductivities, but Cr₂O₃ at 3.4 times.", "The conductivity would be 10% higher without four-phonon scattering, and 1% lower in the relaxation-time approximation.", "Our own correction for the longest sound waves, which phono3py's mesh samples poorly, gives 8% of the conductivity.", "Tunnelling isn't calculated again for the mean values without four-phonon scattering, with one isotope of each element and in grains, but is held at 0.14 W/(m K).", "By the fitted force constants, the lowest optical mode at Γ is 135 cm⁻¹, moving the atoms mostly perpendicular to c, with 71% of its kinetic energy on Mn and 29% on P; and the lowest mode of the waves that double the cell, at A, is 79 cm⁻¹, moving the atoms mostly perpendicular to c, with 71% of its kinetic energy on Mn and 29% on P.", "A separate calculation of its harmonic spectrum, by frozen waves, found no imaginary mode at its own wavevectors.", "The remaining notes are on the crystal's structure and ground state.", "In its magnetic order, a distortion strains the crystal by up to 0.3% and shifts atoms by up to 0.03 Å, which is averaged out in the structure that is given.", "Without a U, the gap in r²SCAN of a compound with moments on an open d shell can be several times too narrow."]}, "run_times": {"this_property": ["Drawing of randomly displaced supercells: 2 s on 4 vCPUs (AMD EPYC).", "r²SCAN single point, 38 runs (spin-polarised): from 20 s (60 atoms, 4 k-points) to 2.9 min (100 atoms, 12 k-points) on 16 vCPUs (AMD EPYC), summing to 41 min.", "PBEsol+U single point (20 atoms, 30 k-points, spin-polarised): 15 s on 4 vCPUs (AMD EPYC).", "PBEsol+U single point (20 atoms, 90 k-points, spin-polarised): 10 s on 16 vCPUs (AMD EPYC).", "PBEsol+U relaxation (20 atoms, 30 k-points, spin-polarised, 6 steps): 15 s on 16 vCPUs (AMD EPYC).", "PBEsol+U single point with band energies, 2 runs (20 atoms, 90 k-points, spin-polarised): 12 s (bands at 5 k-points) and 23 s (bands at 65 k-points) on 16 vCPUs (AMD EPYC).", "PBEsol+U DFPT permittivity and Born charges with their ground state (20 atoms, 72 k-points, 768-point k-mesh for the field's response in a reduced basis, spin-polarised): 20 min on 32 vCPUs (Intel Xeon).", "phono3py and FourPhonon, phonon Boltzmann transport with three-phonon scattering and randomly sampled four-phonon processes, after a fit of force constants to given forces (5 atoms, 2,601 three-phonon q-points): 2.7 min on 16 vCPUs (Intel Xeon).", "Together these used 22 vCPU-hours."]}}